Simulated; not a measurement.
{"formula": "BaAg2SnSe4", "space_group": "Ama2", "property": "band gap", "method": {"name": "HSE06, without phonons or spin–orbit coupling, but for the values that name the coupling", "program": "dft", "known_error": "In our tests on 80 compounds of Cu or Ag, HSE06 missed the measured gap by 0.35 eV on average, and was usually too narrow."}, "notes": ["The change that spin–orbit coupling makes to the gap is from HSE06 made self-consistent with it.", "Coordinates of k are in the reciprocal axes of the conventional cell."], "structure": {"cell": {"a": 11.717, "b": 11.24, "c": 6.947}, "sites": [["Ag", "8c", 0.1302, 0.2054, 0], ["Ba", "4a", 0, 0, 0.4171], ["Sn", "4b", 0.25, 0.355, 0.5006], ["Se", "4b", 0.25, 0.0475, 0.1976], ["Se", "4b", 0.25, 0.4063, 0.1479], ["Se", "8c", 0.0767, 0.2493, 0.6412]], "relaxed_in": "r²SCAN+rVV10", "starting_structure": "a calculated one from the Open Quantum Materials Database"}, "values": {"band_gap_eV": 1.58, "gap_type": "indirect", "valence_top_at": "zone-boundary point k = (0, 1, 0)", "conduction_bottom_at": "Γ", "least_direct_gap_eV": 1.78, "least_direct_gap_at": "Γ", "band_gap_with_spin_orbit_eV": 1.57, "least_direct_gap_with_spin_orbit_eV": 1.7}, "measured": ["Measured on Ag2BaSnSe4 (orthorhombic, I222): band gap 1.42 eV.", "Measured on BaAg2SnSe4 (I222): band gap 1.42 eV (298 K, diffuse reflectance)."], "ground_state": {"method": "r²SCAN+rVV10", "program": "dft", "energy_above_hull_meV_per_atom": 12, "band_gap_eV": 1.0, "band_gap_with_spin_orbit_eV": 1.0, "magnetic_order": "none"}, "notes_on_the_results": {"notes": ["The remaining notes are on the crystal's structure and ground state.", "The crystal lies 12 meV per atom above another structure of this formula, a measured one (COD 4000566) in space group I222."]}, "run_times": {"this_property": ["HSE06 single point (16 atoms, 32 k-points): 26 s on 32 vCPUs (AMD EPYC).", "HSE06 single point (16 atoms, 12 k-points): 21 s on 16 vCPUs (AMD EPYC).", "HSE06+SOC single point (16 atoms, 12 k-points): 70 s on 32 vCPUs (AMD EPYC).", "Together these used 57 vCPU-minutes."]}}